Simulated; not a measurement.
{"formula": "Ir3Ge2P2", "space_group": "P2_1/c", "property": "relaxed structure and formation energy", "method": {"name": "r²SCAN", "program": "our DFT code", "known_error": "On compounds other than oxides and halides in our tests, it missed measured formation enthalpies by 0.06 eV per atom and volumes by 1.6% on average. Its competing phases and elements may have used any of our builds. Put on one zero, their energies agreed within 0.13 meV per atom in nine of ten, but about one magnetic run in fifty ended in another state."}, "notes": ["A learned potential took the relaxation's first steps, and DFT finished it. No distortion of lower symmetry was looked for, except any that an order of spins or orbitals brings, so the crystal may be unstable against one.", "The values with spin–orbit coupling rest on a further run, with no atom moved. All the others leave it out. In our tests on six compounds, our DFT code and VASP differed by 0.01 eV per atom on average in the coupling's effect on the formation energy.", "The hull is built from a list of measured and predicted phases of these elements, in the same method. Most of those were relaxed by a learned potential and then loosely by DFT, which in a few left the potential's cell as it was.", "In our tests the cohesive energies of 22 transition metals missed by 0.4 eV per atom on average, and a compound carries its elements' errors in proportion.", "The states at the Fermi level are averaged over about 0.1 eV.", "A label such as Ir1 counts that element's sites, in the structure's order.", "The formation energy is relative to fcc Ir, diamond Ge and black P (measured enthalpies usually start from red P or else from white P, which lies higher).", "Our list of phases has no other structure of this formula, so none was compared."], "structure": {"cell": {"a": 6.33, "b": 6.326, "c": 6.271, "beta": 112.39}, "sites": [["Ir", "2a", 0, 0, 0], ["Ir", "4e", 0.3102, 0.0152, 0.7858], ["Ge", "4e", 0.1258, 0.6478, 0.8994], ["P", "4e", 0.36, 0.1629, 0.1535]], "relaxed_in": "r²SCAN", "before_relaxation": {"source": "a calculated one from the Alexandria database", "space_group": "P2_1/c", "cell": {"a": 6.371, "b": 6.384, "c": 6.321, "beta": 112.35}, "sites": [["Ir", "2a", 0, 0, 0], ["Ir", "4e", 0.3103, 0.0146, 0.7857], ["Ge", "4e", 0.1294, 0.6489, 0.8991], ["P", "4e", 0.3591, 0.1641, 0.1521]]}}, "values": {"formation_energy_eV_per_atom": -0.45, "energy_above_hull_meV_per_atom": 96, "cohesive_energy_eV_per_atom": 5.58, "band_gap_eV": 0.0, "states_at_fermi_level_per_eV_per_atom": 0.35, "unenhanced_sommerfeld_coefficient_mJ_per_K2_per_mol_of_atoms": 0.82, "density_g_per_cm3": 11.21, "volume_Å3_per_atom": 16.58, "magnetic_order": "none", "formation_energy_with_spin_orbit_eV_per_atom": -0.437, "band_gap_with_spin_orbit_eV": 0.0, "states_at_fermi_level_with_spin_orbit_per_eV_per_atom": 0.36, "dimensions_of_bonding": 3, "is_polar": false, "nearest_neighbours_Å": {"Ir–P": 2.27, "Ir–Ge": 2.48}, "neighbours": {"Ir1": "2 P at 2.35 Å, 4 Ge (2 at 2.50 and 2 at 2.53 Å) and 2 Ir at 2.77 Å", "Ir2": "3 P (2 at 2.27 and 1 at 2.40 Å), 3 Ge (1 at 2.48, 1 at 2.69 and 1 at 2.81 Å) and 2 Ir at 2.77 and 2.85 Å", "Ge": "5 Ir at 2.48 to 2.81 Å", "P": "4 Ir (2 at 2.27, 1 at 2.35 and 1 at 2.40 Å)"}, "shortest_distances_of_other_pairs_Å": {"Ge–Ge": 3.03}, "lowest_mixture_of_other_formulas": [{"formula": "IrGe", "space_group": "Pnma", "share_of_atoms": 0.571, "formation_energy_eV_per_atom": -0.335, "structure_is_from": "the Materials Project"}, {"formula": "IrP2", "space_group": "P2_1/c", "share_of_atoms": 0.429, "formation_energy_eV_per_atom": -0.829, "structure_is_from": "the Materials Project"}], "energy_above_that_mixture_meV_per_atom": 96}, "notes_on_the_results": {"notes": ["Through its 2 P, Ir1 shares corners with 6 Ir (Ir–P–Ir 72 to 122°). Through its 3 P, Ir2 shares an edge with 1 Ir, and corners with 7 Ir (Ir–P–Ir 72 to 136°). That count leaves out Ge.", "No lower state came from starting with parallel or opposed spins."]}, "run_times": {"relaxation_and_ground_state": ["The learned potential PET-MAD, first guess at the structure, which DFT may not use (14 atoms): 11 s on 4 vCPUs (Intel Xeon).", "Our DFT code, r²SCAN single point, 4 runs (14 atoms): from 15 s (40 k-points, spin-polarised) to 29 s (144 k-points, light settings) on 4 vCPUs, summing to 1.7 min.", "Our DFT code, r²SCAN single point, 9 runs: from 7 s (14 atoms, 150 k-points, spin-polarised, light settings) to 34 s (28 atoms, 72 k-points, spin-polarised, light settings) on 16 vCPUs (AMD EPYC), summing to 2.6 min.", "Our DFT code, r²SCAN relaxation (14 atoms, 180 k-points, 7 steps): 16 s on 16 vCPUs (AMD EPYC).", "Our DFT code, r²SCAN single point with band energies (14 atoms, 192 k-points, bands at 316 k-points): 16 s on 16 vCPUs (AMD EPYC).", "Our DFT code, r²SCAN single point with density of states (14 atoms, 80 k-points, 640-point k-mesh for the density of states): 11 s on 16 vCPUs (AMD EPYC).", "Our DFT code, r²SCAN+SOC single point with density of states (14 atoms, 80 k-points, 640-point k-mesh for the density of states): 58 s on 16 vCPUs (AMD EPYC).", "Together these used 75 vCPU-minutes."]}}